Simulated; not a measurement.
{"formula": "PbBrCl5", "space_group": "C2/c", "property": "orbital make-up of the electronic states", "method": {"name": "r²SCAN+rVV10, with Löwdin's projections of the states", "program": "our DFT code", "known_error": "In our tests on 61 crystals, our DFT code and VASP agreed within 0.05 eV on a centre and 1 point on a share nine times in ten, but another choice of orbitals often changes a share by 10 to 60% of itself, and typically moves a centre by 0.1 eV, or by 0.3 for an early metal's d and 0.7 for a metal's p."}, "notes": ["Our DFT code projects the states on free atoms' orbitals, made orthogonal by Löwdin's method, and our own script averages over energy, so counts and shares are approximate.", "A shell's centre is the mean energy of the middle 80% of its filled states, over all its element's atoms, and its marks are the means around their 10% and 90% points. Its count includes its share of the bonds, so a formally empty shell has one too.", "Energies are from the valence-band top, and states are counted down to −17 eV. A shell may have gaps between its marks, so its centre is a mean and needn't be a level. Weight in a distant band can pull a mark far out, and the centre too.", "The shares of the highest filled and the lowest empty state are means over any states that are degenerate with them. Those within 0.3 eV can differ, since a flatter band nearby can outweigh that state.", "The rest of the states lies in shells that aren't named, such as most elements' outer s, or in no orbital, as between the atoms.", "These states are calculated without spin–orbit coupling, which would split Br 4p and Pb 6p.", "The remaining notes are on the crystal's structure and ground state.", "The gap of a halide in r²SCAN+rVV10 is typically 25 to 35% too narrow, by our tests."], "values": {"filled_shells": {"Pb 6s": {"electrons_per_atom": 1.3, "centre_eV": -8.83, "lower_mark_eV": -15.3, "upper_mark_eV": -7.5}, "Pb 6p": {"electrons_per_atom": 1.5, "centre_eV": null, "lower_mark_eV": null, "upper_mark_eV": -2.8}, "Br 4p": {"electrons_per_atom": 4.9, "centre_eV": -1.8, "lower_mark_eV": -5.4, "upper_mark_eV": -0.3}, "Cl 3p": {"electrons_per_atom": 5.3, "centre_eV": -2.12, "lower_mark_eV": -4.3, "upper_mark_eV": -1.2}}, "shares_within_0.3_eV_of_the_valence_band_top_percent": {"Br 4p": 59, "Cl 3p": 40, "Pb 6s": 1, "the rest": 1}, "shares_within_0.3_eV_of_the_conduction_band_bottom_percent": {"Cl 3p": 61, "Pb 6s": 34, "Br 4p": 2, "the rest": 3}, "shares_of_the_highest_filled_state_percent": {"Br 4p": 59, "Cl 3p": 40, "the rest": 1}, "shares_of_the_lowest_empty_state_percent": {"Cl 3p": 62, "Pb 6s": 35, "the rest": 3}}, "structure": {"cell": {"a": 10.392, "b": 14.063, "c": 7.478, "beta": 93.2}, "sites": [["Pb", "4e", 0, 0.3819, 0.25], ["Br", "4a", 0, 0, 0], ["Cl", "4e", 0, 0.8939, 0.25], ["Cl", "8f", 0.0987, 0.2789, 0.0421], ["Cl", "8f", 0.1645, 0.475, 0.4055]], "relaxed_in": "r²SCAN+rVV10", "starting_structure": "a calculated one from the Alexandria database"}, "ground_state": {"method": "r²SCAN+rVV10", "program": "our DFT code", "energy_above_hull_meV_per_atom": 128, "magnetic_order": "none"}, "notes_on_the_results": {"notes": ["Part of Pb 6p lies far down, among the s bands, which pull its lower mark down to −14.3 eV, and can pull its centre too, which comes out at −6.22 eV, so neither is given as a value."]}, "run_times": {"this_property": ["Our DFT code, r²SCAN+rVV10 single point with density of states (14 atoms, 36 k-points, 392-point k-mesh for the density of states): 46 s on 16 vCPUs (Intel Xeon)."]}}